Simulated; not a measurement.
{"formula": "Ti6Nb2Mo", "space_group": "P-3m1", "property": "optical response and colour of a metal", "method": {"name": "r²SCAN", "program": "dft", "known_error": "In our tests on 21 metals, its reflectance near 633 nm missed the measured one by 4 percentage points in the median, but by 19 to 28 in copper, TiN and AuAl₂, and in an earlier test by 38 in VN."}, "notes": ["The spectrum is that of independent particles, without local fields or spin–orbit coupling. The free electrons' damping isn't calculated, but taken as 0.1 eV. The transitions between bands are smeared by 0.1 eV, and their lifetimes, which would smooth peaks and dips, are left out.", "A reflectance is a flat surface's at normal incidence, and the colour is that of its mirror reflection in daylight. They and ε are means over polarisations. The film is free-standing and has that mean ε, and the sunlight is AM1.5G. The sphere is far smaller than the wavelength, and a value for a range is a mean over photon energy.", "These are the figures of the magnetic order that is given, and can change much with that order. The plasma energy and colour can be far off if the moments are false.", "The lowest plasmon is taken as the first energy at which ε₁ rises through zero with an ε₂ under 2, or under 5 if that zero is sharp. The strongest peak of energy loss can lie far higher. Over 8 eV ε₁ often grazes zero, so the plasmon can be many eV wide, and another zero could have counted. Its energy hasn't been tested against measurement.", "The remaining notes are on the crystal's structure and ground state.", "r²SCAN can give a metal moments that are too large, or that the real one lacks, and can choose the wrong order."], "structure": {"cell": {"a": 4.547, "c": 8.622}, "sites": [["Ti", "2c", 0, 0, 0.3263], ["Ti", "2d", "1/3", "2/3", 0.0994], ["Ti", "2d", "1/3", "2/3", 0.7777], ["Nb", "2d", "1/3", "2/3", 0.4443], ["Mo", "1a", 0, 0, 0]], "relaxed_in": "r²SCAN", "starting_structure": "a calculated one from the Alexandria database"}, "values": {"unscreened_plasma_energy_of_free_electrons_eV": 3.71, "least_unscreened_plasma_energy_over_polarisations_eV": 3.64, "polarisation_of_plasmon_and_onset": "none, as they are those of the mean ε", "lowest_plasmon_eV": 9.86, "interband_onset_eV": null, "reflectance_percent": {"450 nm": 49, "550 nm": 49, "633 nm": 54, "650 nm": 55}, "permittivity_at_633_nm": {"ε1": -2.3, "ε2": 17}, "interband_ε2": {"0.5 eV": 131, "0.75 eV": 54, "1 eV": 33, "1.25 eV": 27, "1.5 eV": 22, "2 eV": 17, "3 eV": 17, "5 eV": 9.7}, "plasmonic_quality_−ε1/ε2_at_633_nm": 0.13, "colour_CIELAB": {"L*": 76, "a*": 2, "b*": 2, "C*": 2}, "sunlight_absorbed_by_an_opaque_piece_percent": 38, "daylight_through_a_10_nm_film_percent": 26, "width_of_hyperbolic_range_eV": 0.0, "absorption_of_a_small_sphere_in_water_um2_per_um3": {"400 to 700 nm": 14, "700 to 1350 nm": 5.2}, "mean_interband_ε2_from_800_to_2500_nm": 45}, "ground_state": {"method": "r²SCAN", "program": "dft", "energy_above_hull_meV_per_atom": 59, "magnetic_order": "ferromagnetic"}, "notes_on_the_results": {"notes": ["The free electrons' plasma energy is 3.71 eV (3.6 across c and 3.8 along c). The mean ε₁ first rises through zero at 2.14 eV, but with an ε₂ of 16 that is too damped to count as a plasmon. The lowest zero that is sharp, or has little loss, is the plasmon at 9.86 eV.", "Up to 8 eV, the mean ε₂ of the transitions between bands has local peaks of 23 at 3.9 eV and 4.6 at 7.2 eV. It is already over 1 at 0.3 eV, the lowest energy that is looked at, so no onset is given. A clear window, in which it stays under 1 just above the plasmon, is looked for only where the plasmon lies under 5 eV.", "The absorption of a small sphere of it in water has no strong, clear peak between 0.5 and 5 eV, but rises to 40 μm² per μm³ by 5 eV. The sphere's plasmon needs ε₁ near −3.5 and a small ε₂.", "From 3.73 eV to 3.82 eV, ε₁ is negative for one polarisation and positive for another. But to count as hyperbolic it has to be larger in size than ε₂ in both, and no such range is 0.05 eV wide. Within that stretch it comes nearest at 3.78 eV, where ε is 1.2 + 23i across c and −1.1 + 21i along c."]}, "run_times": {"this_property": ["r²SCAN single point with independent-particle optics (9 atoms, 726 k-points, 153 bands, k·p interpolation between the k-points, spin-polarised): 76 s on 16 vCPUs (AMD EPYC)."]}}